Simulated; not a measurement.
{"formula": "LiTlAgBr3", "space_group": "P2_1/m", "property": "orbital make-up of the electronic states", "method": {"name": "r²SCAN+rVV10, with Löwdin's projections of the states", "program": "our DFT code", "known_error": "In our tests on 61 crystals, our DFT code and VASP agreed within 0.05 eV on a centre and 1 point on a share nine times in ten, but another choice of orbitals often changes a share by 10 to 60% of itself, and typically moves a centre by 0.1 eV, or by 0.3 for an early metal's d and 0.7 for a metal's p."}, "notes": ["Our DFT code projects the states on free atoms' orbitals, made orthogonal by Löwdin's method, and our own script averages over energy, so counts and shares are approximate.", "A shell's centre is the mean energy of the middle 80% of its filled states, over all its element's atoms, and its marks are the means around their 10% and 90% points. Its count includes its share of the bonds, so a formally empty shell has one too.", "Energies are from the valence-band top, and states are counted down to −12 eV, or −17 for Tl 6s, Tl 6p and Br 4p. A shell may have gaps between its marks, so its centre is a mean and needn't be a level. Weight in a distant band can pull a mark far out, and the centre too.", "The shares of the highest filled and the lowest empty state are means over any states that are degenerate with them. Those within 0.3 eV can differ, since a flatter band nearby can outweigh that state.", "These states are calculated without spin–orbit coupling, which would split Br 4p and Tl 6p.", "The remaining notes are on the crystal's structure and ground state.", "r²SCAN+rVV10 puts Cu's and Ag's filled d levels too high, so such a compound's gap is typically 1 to 2 eV too narrow, and can close."], "caution": "Some of these results are doubtful; see the notes after them.", "values": {"filled_shells": {"Tl 6s": {"electrons_per_atom": 1.9, "centre_eV": -3.56, "lower_mark_eV": -5.0, "upper_mark_eV": -0.5}, "Tl 6p": {"electrons_per_atom": 0.9, "centre_eV": null, "lower_mark_eV": null, "upper_mark_eV": -1.1}, "Ag 4d": {"electrons_per_atom": 9.9, "centre_eV": -2.58, "lower_mark_eV": -3.8, "upper_mark_eV": -0.8}, "Br 4p": {"electrons_per_atom": 5.5, "centre_eV": -1.91, "lower_mark_eV": -3.8, "upper_mark_eV": -0.6}}, "shares_within_0.3_eV_of_the_valence_band_top_percent": {"Br 4p": 70, "Tl 6s": 15, "Ag 4d": 14, "Tl 6p": 1, "the rest": 1}, "shares_within_0.3_eV_of_the_conduction_band_bottom_percent": {"Br 4p": 25, "Tl 6p": 23, "Tl 6s": 2, "Ag 4d": 1, "the rest": 49}, "shares_of_the_highest_filled_state_percent": {"Br 4p": 77, "Tl 6s": 18, "Ag 4d": 4, "the rest": 1}, "shares_of_the_lowest_empty_state_percent": {"Tl 6p": 24, "Br 4p": 23, "Tl 6s": 2, "Ag 4d": 1, "the rest": 50}}, "structure": {"cell": {"a": 8.419, "b": 4.088, "c": 9.835, "beta": 105.68}, "sites": [["Li", "2e", 0.1553, 0.25, 0.1123], ["Tl", "2e", 0.7114, 0.25, 0.2364], ["Ag", "2e", 0.5792, 0.25, 0.6001], ["Br", "2e", 0.036, 0.25, 0.8435], ["Br", "2e", 0.2425, 0.25, 0.4708], ["Br", "2e", 0.6154, 0.25, 0.8771]], "relaxed_in": "r²SCAN+rVV10", "starting_structure": "a calculated one from the Alexandria database"}, "ground_state": {"method": "r²SCAN+rVV10", "program": "our DFT code", "energy_above_hull_meV_per_atom": 42, "magnetic_order": "none"}, "notes_on_the_results": {"notes": ["Part of Tl 6p lies far down, among the s bands, which pull its lower mark down to −14.2 eV, and can pull its centre too, which comes out at −4.30 eV, so neither is given as a value.", "The rest of the states lies in shells that aren't named, such as most elements' outer s, or in no orbital, as between the atoms. At the conduction-band bottom it is so large that the named shells are a poor description. Most metals' empty p shells aren't projected on, so their neighbours' counts and shares take in part of that weight."]}, "run_times": {"this_property": ["Our DFT code, r²SCAN+rVV10 single point with density of states (12 atoms, 54 k-points, 588-point k-mesh for the density of states): 32 s on 16 vCPUs (Intel Xeon)."]}}